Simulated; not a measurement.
{"formula": "Ti2Ta2In", "space_group": "I4/mmm", "property": "phonon-limited electrical resistivity", "method": {"name": "Harmonic phonons and their coupling to the electrons by linear response in r²SCAN, without spin–orbit coupling, and then the Boltzmann equation, whose result our own script scales to the converged plasma energy", "program": "dft", "known_error": "In our tests it gave 0.35 to 1.6 times the measured resistivities of 37 compounds, and typically 0.85 times."}, "notes": ["The mesh of phonons stands for a supercell 14 Å wide. The electrons' smearing of 0.4 eV, with which the phonons were calculated, can hide a weak charge-density wave. For the sums over the Fermi surface, the phonons and their coupling were interpolated onto a much denser mesh.", "The resistivity that is given without an axis is the inverse of the conductivity's mean over directions, the mean free path is a mean too, and the plasma energy a root mean square.", "Spin fluctuations are left out, and if they are strong here they would add to the resistivity. Spin–orbit coupling is left out, which may matter with Ta.", "In our tests on 20 superconductors, λ in r²SCAN was typically 1.5 times the value inferred from experiment."], "caution": "Some of these results are doubtful; see the notes after them.", "values": {"resistivity_300K_microohm_cm": 31, "resistivity_by_axis_300K_microohm_cm": {"a": 22, "c": 170}, "resistivity_rise_300K_percent_per_K": 0.36, "resistivity_77K_microohm_cm": 5.1, "resistivity_of_8nm_wire_along_best_of_three_axes_300K_microohm_cm": 28, "current_weighted_mean_free_path_300K_nm": 3.3, "drude_lifetime_300K_fs": 7.9, "electronic_thermal_conductivity_by_wiedemann_franz_300K_W_per_m_K": 23, "plasma_energy_eV": 4.5, "plasma_energy_by_axis_eV": {"a": 5.3, "c": 1.9}, "root_mean_square_fermi_speed_1e6_m_per_s": 0.39, "states_of_both_spins_at_fermi_level_per_eV_per_atom": 0.9, "electron_phonon_coupling_lambda": 0.53, "transport_electron_phonon_coupling": 0.55, "phonon_energy_below_which_half_of_the_transport_coupling_lies_meV": 15, "phonon_energy_below_which_half_of_the_resistivity_at_77K_lies_meV": 13}, "structure": {"cell": {"a": 3.328, "c": 16.447}, "sites": [["Ti", "4e", 0, 0, 0.3921], ["Ta", "4e", 0, 0, 0.202], ["In", "2a", 0, 0, 0]], "relaxed_in": "r²SCAN", "starting_structure": "a calculated one from the Alexandria database"}, "ground_state": {"method": "r²SCAN", "program": "dft", "energy_above_hull_meV_per_atom": 0, "magnetic_order": "none"}, "notes_on_the_results": {"notes": ["In μΩ cm, the resistivity is 1207 times the transport coupling, λ_tr, over the square of the plasma energy in eV, times 0.96 for how fully 300 K excites the phonons, and times 0.97 for the rest: the current favours the states that scatter least, and the bands change within kT of the Fermi level. The rise with temperature and the value at 77 K are by Ziman's formula, which at 77 K lay 10 to 80% above the full Boltzmann equation in our tests.", "The wire is a square one along a, the best of three directions at right angles, whose walls scatter every electron diffusely. Wires in other directions may differ: in our two tests on cubic metals, they gave up to 7% more in NiAl, and about twice as much in ReO₃.", "The mean free path isn't scaled to the converged plasma energy, and its convergence with the mesh for the Fermi surface wasn't checked. With an eighth of the points on the mesh for the Fermi surface, the resistivity comes out within 1%, and the wire's differs by under 1%. The full mesh's density of states is within 3% of the converged one. The phonons' own mesh wasn't refined. The phonons were calculated directly at none of the wavevectors that would double the primitive cell, so an instability there could be missed."]}, "run_times": {"this_property": ["r²SCAN single point, 2 runs (5 atoms): 4 s (100 k-points) and 14 s (1,125 k-points) on 4 vCPUs (Intel Xeon).", "r²SCAN relaxation (5 atoms, 512 k-points, 3 steps): 14 s on 4 vCPUs (Intel Xeon).", "r²SCAN DFPT electron–phonon coupling with its ground state, Boltzmann resistivity and Eliashberg equations (5 atoms, 200 k-points, 25-point q-mesh, 5,400-point fine k- and q-mesh): 18 min on 16 vCPUs (Intel Xeon).", "Together these used 4.7 vCPU-hours."]}}